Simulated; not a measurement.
{"property": "core-level binding energies and their shifts (XPS)", "surface": "amorphous SiO₂ with 4.1 OH per nm²", "species": "TiI4 (titanium tetraiodide), adsorbed whole. Its Ti is bonded to 2 O of the surface. It accepts 1 hydrogen bond.", "structure_from": "r²SCAN+rVV10 in our DFT code relaxed it, after a search with a learned potential. It's the lowest structure found in which the adsorbate stays whole, and its reactions, which may lead lower, weren't searched for. In that functional it lies at -0.81 eV from the clean slab and the free adsorbate.", "series": ["Core levels after adsorption of compounds of Ti on amorphous SiO₂ with 4.1 OH per nm², changing the ligands", "Core levels after adsorption of the compounds MI4 on amorphous SiO₂ with 4.1 OH per nm², changing the central atom M", "Core levels after adsorption of TiI4 on hydroxylated amorphous oxides, changing the oxide", "Core levels after adsorption of TiI4 on hydroxylated SiO₂, changing its form and face", "Core levels after adsorption of TiI4 on the metals, nitrides and oxides that meet in selective deposition, changing the surface"], "slab": "The slab was cut from a glass that the learned potential PET-MAD-S 1.6 quenched from the melt, and that r²SCAN+rVV10 relaxed to zero stress. Its lower part is held, and the cut bonds there are capped with H or OH. That potential chose which silanols to condense, and annealed the top, and r²SCAN+rVV10 then chose among several forms. Here its cell has 60 O, 29 Si, 12 H, Ti and 4 I in all, on 1.45 nm², which makes 0.69 of the added species per nm². This is one patch of 1.5 nm² of one glass, whose sites differ from each other and from other patches'. It has strained small rings, and hollows about 5 Å deep. The clean face is metastable, as a rearranged form of a slab of 101 atoms lies about 1.6 eV lower in r²SCAN+rVV10.", "definition": "A binding energy is the energy that takes one electron out of that atom's core shell, with the other electrons relaxed and the nuclei held, as in the main line of an X-ray photoelectron spectrum (XPS). It counts from the clean face's vacuum level, with the substrate's own lines held where they are on the clean face, as spectra are aligned in practice. A measured spectrum counts from the sample's Fermi level, and so lies several eV lower, so it's the distances between the lines here, the substrate's included, that compare with one. A shift is this line less the other, so that a positive one is a higher binding energy. Its initial-state part is the change in the depth of the shell's Kohn–Sham level without a hole, and its final-state part is the rest, which is negative where the hole is better screened. Satellites, multiplets and vibrations are left out.", "method": "Plane-wave PAW DFT in VASP 6.6.1, in r²SCAN, HSE06 and PBEsol, all on that one structure, with a cutoff of 450 eV, real-space projectors, Gaussian smearing of 0.05 eV, the Γ point, and the Coulomb kernel cut off across the vacuum. The PAW files are O, Si_GW, H, Ti_sv and I. Each energy is the difference of two self-consistent total energies, with and without the hole (ΔSCF). The hole is spherical and has no spin, and the rest of the core is frozen. The runs have no spin. The electron leaves the slab. Our own classical correction turns the thin slab, with a hole in every cell, into a thick solid with one hole. It treats the hole as a charge in a layered dielectric (after Komsa and Pasquarello, Phys. Rev. Lett. 110, 095505, 2013), whose permittivity is the slab's own answer to a field in r²SCAN. With a hole the bands' fillings are held, with few or no empty bands, so VASP's warnings of too few bands and of their order are expected. The energy is minimised until a step gains under 3 meV, or for at most 16 steps (twice, if those still gain over 30), in PBEsol from the ground state's orbitals, and then in each other functional from the last one's. That aims at the state which grows out of the ground state, though where the hole pulls an empty level down, electrons can drift into it. Charges are Bader's, from critic2, and count the hole's own. They're only a rough guide to a shift, since a hole makes its atom's basin swell, and the border between two atoms of one element moves easily. So a species' gain of Bader electrons overstates what the hole draws from the slab, most of all where its atom is bonded to the surface. A bond here is a distance within about 0.4 Å of the sum of two covalent radii.", "scale": "The calculation gives only differences, so each functional is made to match one measured line of each element, which no shift depends on: Ti 2p3/2 at 453.8 eV from the Fermi level in titanium (as given by the X-Ray Data Booklet), with HSE06 made to match r²SCAN on TiCl4 gas instead; I 3d5/2 at 627.56 eV in HI gas (as given by Beach, 1985); O 1s at 539.9 eV in H2O gas (as given by Ozaki et al., 2016); Si 2p3/2 at 107.1 eV in SiH4 gas (our estimate from the 107.3 eV that Ozaki et al., 2016 give for Si 2p, which we take for the doublet's centre). ", "known_errors": "Our lab check was on OH, water and small molecules on oxides, half of them on TiO₂. r²SCAN missed 14 measured shifts between two lines of one element in one sample by 0.30 eV on average, or 11% of their mean size (HSE06 by 0.31 eV and PBEsol by 0.29 eV), and by 1.1 at most, and had the right sign in 14 of the 14 of 0.2 eV or more. It missed 4 distances between lines of unlike elements by 0.34 eV on average, or 0.16% (HSE06 by 0.26 eV and PBEsol by 0.53 eV), and by 0.5 at most. That met our own marks. It had no case like this one, with such a species on this sort of substrate, so these values' errors may be larger. A transition metal's own line in a compound is less sure: r²SCAN missed 6 measured shifts of Ti, Cr, Fe and Co between gases by 0.45 eV on average, or 18% (HSE06 by 0.30 eV). The scale of Ti is set in a metallic crystal, and carries over to other materials less well. On such scales r²SCAN's binding energies of gases were off from measurements by -0.1 to +0.1 eV for Sn, -1.2 to -0.3 eV for Ti, -1.1 to -0.3 eV for Cr, +0.3 to +0.4 eV for Fe and +0.2 to +0.9 eV for Co (at most 0.3%), and no other element was tested. A distance between such a line and another element's has that error too, and shifts between like compounds should be surer. On the molecules by which we chose the PAW files, r²SCAN's shifts differed on average from those of all-electron PySCF, whose whole core relaxes, by 0.09 eV for Ti (3%; 3 molecules; 0.10 eV in the final-state part alone), 0.05 eV for I (1%; 3 molecules; 0.32 eV in the final-state part alone), 0.03 eV for O (2%; 8 molecules; 0.05 eV in the final-state part alone) and 0.18 eV for Si (7%; 6 molecules; 0.11 eV in the final-state part alone). In tests on a few insulators and semiconductors, a line moved by 0.03 eV on average and 0.16 at most with the holes twice as far apart, at the same coverage (21 holes, in PBEsol); by 0.03 eV on average and 0.10 at most with a thicker slab (9 holes, in PBEsol); by 0.01 eV on average and 0.08 at most with a finer k-mesh (15 holes, in PBEsol); by 0.03 eV on average and 0.13 at most with a cutoff of 600 eV and exact projectors (9 holes, in r²SCAN). Between our thin slabs of one compound, the distance of the substrate's own lines from each other varies by up to about 0.4 eV (0.7 in SrTiO₃). No shift of a surface species from a free molecule was checked against measurements, and such a one also has the error of the face's vacuum level. The lines are for this coverage, and include the field of the species in the other cells. In three PBEsol tests outside metals, a quarter of the coverage moved a line by 0.14 to 0.37 eV, or 14 to 27% of the species' change to the vacuum level. A line also depends on its structure: bonds 0.02 Å shorter moved one molecule's Hf 4f by 0.22 eV.", "substrate": {"about": "Its own lines are of a hole on one atom near the clean slab's middle, which is only 5 Å under its outermost atoms, moved by their initial-state shifts to the mean of that element's atoms there.", "binding_energy_eV": {"Si 2p3/2": {"r²SCAN": 108.86, "HSE06": 108.91, "PBEsol": 108.59}, "O 1s": {"r²SCAN": 538.2, "HSE06": 538.17, "PBEsol": 538.16}}, "standard_deviation_of_those_atoms'_levels_in_r²SCAN_eV": {"Si": 0.18, "O": 0.16}, "electronic_permittivity_in_the_slab's_middle_in_r²SCAN": 2.3, "change_of_the_vacuum_level_from_the_clean_face's_in_r²SCAN_eV": 0.56}, "lines": [{"line": "Ti 2p3/2", "atom": "Ti1", "which_is": "Ti in TiI4, bonded to 4 I, and to 2 O of the surface", "atoms_like_it_with_itself": 1, "bond_lengths_ang": {"I": [2.57, 2.64, 2.72, 2.72], "surface O": [2.21, 2.26]}, "height_over_the_clean_face's_outermost_heavy_atom_ang": 0.9, "binding_energy_eV": {"r²SCAN": 462.46, "HSE06": 462.47, "PBEsol": 462.06}, "shifts": [{"from": "free TiI4's Ti bonded to 4 I", "eV": {"r²SCAN": -0.68, "HSE06": -0.61, "PBEsol": -0.76}, "initial-state_part_in_r²SCAN_eV": 0.08, "final-state_part_in_r²SCAN_eV": -0.76}], "in_r²SCAN": {"bader_charge_without_and_with_the_hole_e": [1.8, 1.47], "species'_gain_of_bader_electrons_with_the_hole": 0.13, "correction_for_the_hole's_images_already_included_eV": 2.46}}, {"line": "I 3d5/2", "atom": "I2", "which_is": "I in TiI4, bonded to Ti", "atoms_like_it_with_itself": 2, "bond_lengths_ang": {"Ti": [2.72]}, "height_over_the_clean_face's_outermost_heavy_atom_ang": -0.9, "binding_energy_eV": {"r²SCAN": 624.14, "HSE06": 624.18, "PBEsol": 624.15}, "shifts": [{"from": "free TiI4's I bonded to Ti", "eV": {"r²SCAN": -2.01, "HSE06": -2.02, "PBEsol": -2.02}, "initial-state_part_in_r²SCAN_eV": -1.24, "final-state_part_in_r²SCAN_eV": -0.77}], "in_r²SCAN": {"bader_charge_without_and_with_the_hole_e": [-0.49, 0.09], "species'_gain_of_bader_electrons_with_the_hole": 0.09, "correction_for_the_hole's_images_already_included_eV": 2.37}}, {"line": "I 3d5/2", "atom": "I3", "which_is": "I in TiI4, bonded to Ti", "atoms_like_it_with_itself": 2, "bond_lengths_ang": {"Ti": [2.64]}, "hydrogen_bonds": ["accepted from O, 2.67 Å from the H"], "height_over_the_clean_face's_outermost_heavy_atom_ang": 2.6, "binding_energy_eV": {"r²SCAN": 624.74, "HSE06": 624.81, "PBEsol": 624.75}, "shifts": [{"from": "free TiI4's I bonded to Ti", "eV": {"r²SCAN": -1.41, "HSE06": -1.4, "PBEsol": -1.42}, "initial-state_part_in_r²SCAN_eV": -0.76, "final-state_part_in_r²SCAN_eV": -0.65}], "in_r²SCAN": {"bader_charge_without_and_with_the_hole_e": [-0.46, 0.11], "species'_gain_of_bader_electrons_with_the_hole": 0.11, "range_of_the_like_atoms'_initial-state_shifts_from_this_one_eV": [0.0, 0.08], "correction_for_the_hole's_images_already_included_eV": 2.5}}, {"line": "O 1s", "atom": "O4", "which_is": "surface O bonded to H and Si, and to Ti of the species", "atoms_like_it_with_itself": 2, "bond_lengths_ang": {"H": [0.99], "Si": [1.62], "species Ti": [2.26]}, "hydrogen_bonds": ["donated to O, 1.60 Å from the H"], "height_over_the_clean_face's_outermost_heavy_atom_ang": -0.4, "binding_energy_eV": {"r²SCAN": 538.33, "HSE06": 538.36, "PBEsol": 538.24}, "shifts": [{"from": "the substrate's own line", "eV": {"r²SCAN": 0.13, "HSE06": 0.19, "PBEsol": 0.08}, "initial-state_part_in_r²SCAN_eV": 0.35, "final-state_part_in_r²SCAN_eV": -0.22}], "in_r²SCAN": {"bader_charge_without_and_with_the_hole_e": [-1.53, -0.92], "range_of_the_like_atoms'_initial-state_shifts_from_this_one_eV": [0.0, 0.11], "correction_for_the_hole's_images_already_included_eV": 2.35}}], "agreement_of_the_functionals": {"shifts_whose_sign_they_agree_on": 3, "shifts_whose_sign_they_disagree_on": 0, "other_shifts_within_0.1_eV_of_zero_in_one_or_more": 1, "their_mean_span": "0.07 eV, or 7% of the shifts' mean size"}, "clean_face's_top_atoms'_binding_energies_in_r²SCAN_eV": ["O bonded to H and Si, 0.0 Å deep: 537.80", "O bonded to H and Si, 0.4 Å deep: 538.92", "O bonded to 2 Si, 2.8 Å deep: 538.15"], "structure": {"about": "In Å, with z along the outward normal. The atoms with lines are numbered, and the rest of the species and the slab's nearest atoms follow.", "cell_ang": [[12.048, 0.0, 0.0], [-0.184, 12.041, 0.0], [0.0, 0.0, 23.0]], "atoms": ["Ti1 0.00 0.00 0.00", "I2 -1.71 -1.10 -1.81", "I3 -0.34 -1.98 1.71", "O4 1.55 -1.09 -1.23", "I 2.22 0.92 1.25", "I -1.57 1.87 0.79", "H 1.43 -2.08 -1.31", "Si 1.82 0.04 -2.36", "O 0.76 1.12 -1.74", "O 1.16 -3.62 -0.98", "H 0.53 -3.58 -0.24", "O 3.31 0.66 -2.32", "O 1.52 -0.44 -3.88", "H 0.74 2.10 -1.87", "H 4.41 -1.08 -0.31", "O 4.81 -1.22 -1.18", "Si 4.81 0.07 -2.16", "O 0.79 -3.73 -3.54"]}, "run_times": ["the ground state of a slab in VASP, in PBEsol and then r²SCAN and then HSE06, with its answer to a field (106 atoms): 1,017 s on 16 vCPUs (AMD EPYC).", "a core hole of a slab in VASP, in PBEsol and then r²SCAN and then HSE06, 4 runs (106 atoms): 532 to 713 s each on 16 vCPUs (AMD EPYC)."]}